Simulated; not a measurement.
{"formula": "Co7O2(AsO6)(AsO4)", "space_group": "Imma", "property": "lattice thermal conductivity", "of": {"temperature_K": 300}, "method": {"name": "the phonons' Boltzmann equation with three-phonon, four-phonon and isotope scattering but none by spins, and wave-like tunnelling between branches, on forces from r²SCAN+U", "program": "The DFT code, phono3py 4.13 and FourPhonon 1.3, with our own scripts for the force constants", "known_error": "In our test of r²SCAN near 300 K on 44 crystals that are bonded in three dimensions, it lay typically 13% above single crystals' measured values and 50% above polycrystals', and one in ten was off by a factor of 2. None of those was a metal or a magnet, or held hydrogen."}, "notes": ["The crystal is taken as perfectly ordered, and any mixing of its elements on one kind of site, as in a solid solution, would usually lower the conductivity, and greatly if their masses differ widely.", "The conductivity is a mean over directions, for the perfect lattice as it is at 0 K, whether or not that survives to this temperature.", "The force constants were fitted to the forces in 36 randomly displaced supercells, with Born charges found by perturbation theory with PBEsol+U, on the crystal as relaxed in that, with a U of 3.32 eV on Co.", "The strongest bonds set the cubic forces' share, which says little of a loosely held atom.", "The carriers' medians are weighted by the heat that each mode carries, and that of the free path needn't be the product of the other two. These medians follow whichever modes still carry the heat, so more scattering can raise them.", "Branches are counted from the lowest at each wavevector.", "The phonons' mesh has 90 wavevectors, and a listed mode's share of the heat is that of all its equivalent wavevectors together. The modes nearest Γ also stand for the longer waves that the mesh misses, so their shares, and those of the lowest frequencies, depend on the mesh.", "Tunnelling between branches is in the conductivity, and is left out of the shares of the heat and of the medians.", "An element's sites are numbered in the order in which the structure lists them.", "The heat capacity and the diffusivity too are the vibrations' alone.", "Wavevectors q are in the reciprocal axes of the conventional cell. After ≡ comes the shortest equivalent one.", "The remaining notes are on the crystal's structure and ground state.", "In our tests on oxides, the gap in r²SCAN with a U missed measured ones by 0.5 eV on average, and was about as often too wide as too narrow.", "r²SCAN+U can choose the wrong magnetic order, or give one to a crystal that really has none."], "caution": "Some of these results are doubtful; see the notes after them.", "values": {"conductivity_W_per_m_K": 8.4, "conductivity_by_axis_W_per_m_K": null, "isotopically_pure_conductivity_W_per_m_K": 8.5, "conductivity_in_100_nm_grains_W_per_m_K": 4.9, "frequency_below_which_heat_is_carried_in_100_nm_grains_cm-1": {"50%": 80, "90%": 164}, "percent_of_heat_by_the_lowest_three_branches_in_100_nm_grains": 62, "lattice_thermal_diffusivity_mm2_per_s": 2.9, "isochoric_heat_capacity_MJ_per_m3_K": 2.96, "heat_carriers": {"median_free_path_nm": 69, "median_speed_km_per_s": 3.2, "median_lifetime_ps": 20, "percent_of_heat_capacity_that_carries_half_the_heat": 0.57}, "frequency_below_which_heat_is_carried_cm-1": {"50%": 63, "90%": 115}, "percent_of_heat_by_frequency_cm-1": {"0 to 40": 9, "40 to 60": 37, "60 to 80": 20, "80 to 100": 19, "100 to 120": 7, "120 to 140": 2, "140 to 160": 2, "160 to 180": 1, "over 180": 5}, "percent_of_heat_by_branch": {"1": 22, "2": 36, "3": 18, "4": 6, "5": 5, "6": 2, "7 to 126": 11}, "modes_that_carry_the_most_heat": [{"branch": 3, "at": "q = (0, 1/3, 0)", "equivalent_wavevectors": 2, "frequency_cm-1": 44, "speed_km_per_s": 7.1, "lifetime_ps": 50, "percent_of_heat": 5.5}, {"branch": 2, "at": "q = (0, 1/3, 0)", "equivalent_wavevectors": 2, "frequency_cm-1": 20, "speed_km_per_s": 3.3, "lifetime_ps": 210, "percent_of_heat": 4.8}, {"branch": 1, "at": "q = (1/5, 1/3, 0)", "equivalent_wavevectors": 4, "frequency_cm-1": 46, "speed_km_per_s": 3.5, "lifetime_ps": 43, "percent_of_heat": 4.5}, {"branch": 2, "at": "q = (1/5, 1/3, 1/3)", "equivalent_wavevectors": 8, "frequency_cm-1": 63, "speed_km_per_s": 3.6, "lifetime_ps": 21, "percent_of_heat": 4.3}, {"branch": 2, "at": "q = (1/5, 1/3, 0)", "equivalent_wavevectors": 4, "frequency_cm-1": 47, "speed_km_per_s": 3.9, "lifetime_ps": 30, "percent_of_heat": 4.1}, {"branch": 2, "at": "q = (1/5, 0, 0)", "equivalent_wavevectors": 2, "frequency_cm-1": 42, "speed_km_per_s": 3.6, "lifetime_ps": 57, "percent_of_heat": 4.0}, {"branch": 3, "at": "q = (1/5, 0, 0)", "equivalent_wavevectors": 2, "frequency_cm-1": 77, "speed_km_per_s": 6.3, "lifetime_ps": 18, "percent_of_heat": 3.7}, {"branch": 2, "at": "q = (1/5, 2/3, 0)", "equivalent_wavevectors": 4, "frequency_cm-1": 65, "speed_km_per_s": 3.5, "lifetime_ps": 42, "percent_of_heat": 3.4}], "heat_capacity_weighted_anharmonic_linewidth_percent_of_frequency": 1.9, "cubic_forces_at_classical_thermal_displacements_percent_of_harmonic": 16, "four_phonon_percent_of_heat_carrying_phonons_scattering": 4, "tunnelling_percent_of_conductivity": 7}, "structure": {"cell": {"a": 5.841, "b": 18.123, "c": 8.5}, "sites": [["Co", "4c", 0.25, 0.25, 0.25], ["Co", "8g", 0.25, 0.0888, 0.25], ["Co", "8h", 0, 0.0718, 0.6284], ["Co", "8h", 0, 0.1643, 0.9784], ["As", "4a", 0, 0, 0], ["As", "4e", 0, 0.25, 0.621], ["O", "8h", 0, 0.0084, 0.2167], ["O", "8h", 0, 0.1692, 0.2189], ["O", "8h", 0, 0.1726, 0.7331], ["O", "8i", 0.2412, 0.25, 0.5085], ["O", "16j", 0.2182, 0.074, 0.9958]], "relaxed_in": "r²SCAN+U (U = 2.3 eV on Co)", "starting_structure": "a calculated one from the Materials Project"}, "ground_state": {"method": "r²SCAN+U", "program": "dft", "energy_above_hull_meV_per_atom": 0, "magnetic_order": "antiferromagnetic"}, "notes_on_the_results": {"notes": ["Those differ slightly, which adds to the error of any difference between the runs, and can by itself fail a check.", "The values by direction aren't settled, since the mesh of phonons is too coarse for them.", "The forces are those of the antiferromagnetic state that was calculated, at 0 K. Its spins or orbitals then have less symmetry than the crystal, so the fit averages the force constants over their domains, and misses the harmonic forces by 0.8%. Heat that the spins carry is left out, and so is their scattering of phonons. That scattering would lower the lattice's part, above all where the spins are disordered. In our test at 300 K, MnF₂, MnO and MnTe, and NiO and Fe₂O₃ with a U, came out at 0.7 to 1.4 times their measured conductivities, but Cr₂O₃ at 3.4 times.", "The conductivity would be 4% higher without four-phonon scattering, and unchanged in the relaxation-time approximation.", "Our own correction for the longest sound waves, which phono3py's mesh samples poorly, gives 16% of the conductivity.", "The grains' walls are taken to scatter every phonon. The conductivity in grains includes 0.63 W/(m K) of tunnelling, which was calculated again with the walls' scattering added to the modes' widths.", "Tunnelling isn't calculated again for the mean values without four-phonon scattering and with one isotope of each element, but is held at 0.63 W/(m K).", "By the fitted force constants, the lowest optical mode at Γ is 100 cm⁻¹, moving the atoms mostly along a, with 85% of its kinetic energy on Co (66% on Co2 and 13% on Co3) and 15% on O; and the lowest mode of the waves that double the cell, at the zone-boundary point q = (0, 0, 1) ≡ (0, 1, 0), is 52 cm⁻¹, moving the atoms mostly along a, with 55% of its kinetic energy on Co (25% on Co4 and 14% on Co1), 25% on O and 20% on As (20% on As2). A mode can be low because its atoms are heavy, so these shares needn't show which atom is held most loosely.", "A separate calculation of its harmonic spectrum, by frozen waves, found no imaginary mode at its own wavevectors."]}, "run_times": {"this_property": ["Drawing of randomly displaced supercells: 6 s on 4 vCPUs (AMD EPYC).", "r²SCAN+U single point, 39 runs (spin-polarised): from 2.9 min (210 atoms, 2 k-points) to 31 min (168 atoms, 4 k-points) on 16 vCPUs, summing to 6.7 h.", "r²SCAN+U single point, with its SCF unconverged (210 atoms, 2 k-points, spin-polarised): 71 min on 16 vCPUs (Intel Xeon).", "r²SCAN+U single point (210 atoms, 2 k-points, spin-polarised): 2.8 h on 32 vCPUs (Intel Xeon).", "PBEsol+U single point, 3 runs (42 atoms, spin-polarised): from 24 s (24 k-points) to 1.8 min (96 k-points) on 16 vCPUs (Intel Xeon), summing to 3.0 min.", "PBEsol+U search for the lowest filling of the orbitals (42 atoms, 9 k-points, spin-polarised, light settings): 3.4 min on 16 vCPUs (Intel Xeon).", "PBEsol+U relaxation (42 atoms, 24 k-points, spin-polarised, 6 steps): 31 s on 16 vCPUs (AMD EPYC).", "PBEsol+U single point with band energies, 2 runs (42 atoms, 96 k-points, spin-polarised): 79 s (bands at 80 k-points) and 89 s (bands at 16 k-points) on 16 vCPUs.", "PBEsol+U DFPT permittivity and Born charges with their ground state (42 atoms, 48 k-points, 48-point k-mesh for the field's response in a reduced basis, spin-polarised): 25 min on 32 vCPUs (Intel Xeon).", "phono3py and FourPhonon, phonon Boltzmann transport with three-phonon scattering and randomly sampled four-phonon processes, after a fit of force constants to given forces (42 atoms, 90 three-phonon q-points): 8.9 min on 16 vCPUs (AMD EPYC).", "Together these used 234 vCPU-hours."]}}